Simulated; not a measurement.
{"formula": "Tb2O2Te", "space_group": "I4/mmm", "property": "large polarons", "method": {"name": "r²SCAN, by Fröhlich's model and Feynman's solution of it, from the band masses, the Born charges and the vibrations at Γ", "program": "our DFT code", "known_error": "In our tests on six simple semiconductors and halides, the electrons' coupling lay within 20% of the value that follows from measurements in five (listed by Devreese, arXiv:cond-mat/0004497) and was half of it in CuCl (whose measured phonon we took from memory), and holes, edges of d or f bands and compounds of Pb, Bi or Po weren't tested; none of those tests used our PAW files with 4f in the core."}, "notes": ["Spin–orbit coupling is left out. Where an edge is made of the levels of Te, other than s levels, it can change that carrier's mass severalfold, and the other values change with the mass.", "With 4f held in the core, the band edges are those of the other electrons, and the real crystal may have a 4f level between them.", "Masses are in electron masses, at the polar phonons' energy from each band edge, and α is the Fröhlich coupling. The model leaves out short-range forces, which can trap a carrier whatever its α.", "Here k is in the reciprocal vectors of the cell that is given.", "The remaining notes are on the crystal's structure and ground state.", "Tb is calculated as trivalent, with its 4f electrons held in the core, so their moment and levels are left out. Its PAW file is pslibrary's, regenerated with an added f projector that was set by agreement with VASP.", "Tb's filled 4f level can really lie above the anions' bands, and narrow the gap greatly.", "The gap in r²SCAN is typically 20 to 30% too narrow, by our tests.", "The ground state's values with spin–orbit coupling are our DFT code's without it, plus the changes that VASP finds in r²SCAN, since our DFT code can't add it with our PAW files that hold 4f electrons in the core."], "values": {"electron_frohlich_coupling": 4.24, "electron_polaron_binding_meV": 150, "electron_polaron_mass_m_e": 9.3, "hole_frohlich_coupling": 2.05, "hole_polaron_binding_meV": 69, "hole_polaron_mass_m_e": 0.87, "mean_longitudinal_polar_phonon_meV": 32}, "structure": {"cell": {"a": 3.932, "c": 12.508}, "sites": [["Tb", "4e", 0, 0, 0.3377], ["O", "4d", 0, 0.5, 0.25], ["Te", "2a", 0, 0, 0]], "relaxed_in": "r²SCAN", "starting_structure": "a measured one from the Crystallography Open Database"}, "ground_state": {"method": "r²SCAN", "program": "our DFT code", "energy_above_hull_meV_per_atom": 0, "magnetic_order_without_4f_moments": "none"}, "notes_on_the_results": {"notes": ["ε∞ is 6.34 and ε₀ is 21.7, and 1/ε∞ − 1/ε₀, as a mean over directions, is 0.111. The longitudinal polar modes that screen most lie between 11 and 67 meV. One mean stands for them only roughly.", "Electrons, at the zone-boundary point k = (0.5, 0.5, 0): the conductivity mass is 1.9, and α uses ⟨√m⟩² = 3.1. Summed over the polar modes, α is 4.24, and with a mean phonon of 33 meV the length √(ħ/2mω) is 6.1 Å. The polaron is bound by 150 meV, and its mass is 9.3. With the band's anisotropy, the coupling is taken to add to the polaron's mass as α = 5.39 would in a round band. By direction and band, the masses run from about 1.3 to 38 or more, so one mass stands for them only roughly.", "Holes, at a point near k = (0.42, 0, 0): the conductivity mass is 0.44, and α uses ⟨√m⟩² = 0.71. Summed over the polar modes, α is 2.05, and with a mean phonon of 33 meV the length √(ħ/2mω) is 12.8 Å. The polaron is bound by 69.4 meV, and its mass is 0.87. With the band's anisotropy, the coupling is taken to add to the polaron's mass as α = 3.18 would in a round band. By direction and band, the masses run from about 0.17 to 3.1 or more, so one mass stands for them only roughly."]}, "run_times": {"this_property": ["Our DFT code, r²SCAN DFPT Γ-point phonons, permittivity and Born charges with their ground state (5 atoms, 147 k-points, 256-point k-mesh for the field's response in a reduced basis, 1,440-point k-mesh for the sum of the electric susceptibility): 3.1 min on 4 vCPUs (AMD EPYC).", "Our DFT code, r²SCAN single point with band energies, 3 runs (5 atoms, 100 k-points): from 5 s (bands at 42 k-points) to 7 s (bands at 98 k-points) on 4 vCPUs (AMD EPYC), summing to 17 s.", "Together these used 13 vCPU-minutes."]}}